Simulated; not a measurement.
{"material": "amorphous SiO₂/largely crystalline HfO₂ with an oxide layer of 75% Zr and 25% Pr", "family": "dipole layers between amorphous silica and largely crystalline hafnia", "design": {"dopant": "Pr", "codopant": "Zr", "share": 75}, "added_cations_1e14_per_cm2": {"Pr": 1.81, "Zr": 5.44}, "method": "Learned potentials made this structure. NEP89 quenched the two films, and PET-MAD relaxed them, and then, with every mass set to 25 u, melted the middle of the stack at 5000 K, held it at 3200 K for 4.5 ps, cooled it to 1400 K in 9 ps and then to 100 K, and relaxed it. r²SCAN in our DFT code at 500 eV (PAW, Γ point, dipole correction) then relaxed it for up to 12 steps, towards 0.12 eV/Å. Atoms tagged 0 stayed where the potentials put them, and those tagged 2 moved as one body. The undoped stacks' and crystalline oxides' values were calculated beforehand in our DFT code, with the same PAW files. A threshold shift is the vacuum step of a blank, which is the same stack with a layer of HfO₂, less this stack's. The learned potential is poor for open 4f shells, so it melted La in place of Pr, and only the DFT relaxation tells the two apart. There Pr is trivalent, with its 4f electrons held in the core, so their levels are left out of the gap.", "check_against_measurements": "This method missed its check: for six elements, differences between mean shifts were 0.32 V off, where 0.25 was allowed and predicting no change gives 0.44. That supports a large change's direction, and not its size. The other quantities are unchecked. No measured shift was compared for Pr. No measured shift was compared for Zr.", "limits": "There is no silicon channel, gate metal or fixed charge, and the layer was put at the interface by hand. The potentials have no explicit long-range electrostatics. PET-MAD's energies favour large dipoles more than r²SCAN's do, so it probably exaggerates differences between layers. The slab's free faces can set its gap. The melt's height is fixed by an assumed volume for each oxide, which the added thickness mostly repeats.", "note": "This is one small glass. Its step scatters from glass to glass by 0.6 to 1.2 V, depending on the layer, so only the mean of many is a prediction. A state's shares are as our DFT code divides it among the atoms, and another division would give other shares.", "caution": "Some of these results are doubtful; see the notes after them.", "zero_of_the_shifts": "The blank only adds HfO₂ to HfO₂, which should shift nothing, yet its vacuum step lies 0.26 ± 0.05 V from that of the stack with no layer, for an unknown cause. So the zero of these shifts is unsure by about that much, and those from the blank were mostly more negative than the measured ones.", "threshold_shift_of_all_cells_V": {"mean": -0.261, "standard_error": 0.068, "cells": 128, "mean_from_the_stack_with_no_layer": 0.004}, "r2SCAN": {"vacuum_step_hafnia_less_silica_eV": -1.742, "slab_gap_eV": 4.129, "highest_filled_state_shares": {"O": 0.95, "Si": 0.01, "Hf": 0.01, "Zr": 0.03, "Pr": 0.0}, "lowest_empty_state_shares": {"O": 0.4, "Si": 0.0, "Hf": 0.59, "Zr": 0.0, "Pr": 0.0}, "threshold_shift_V": -0.113, "largest_force_left_eV_per_angstrom": 0.468, "dopants": {"Pr": {"effective_coordination_number": 4.76, "oxygen_bond_angstrom": 2.397, "share_of_its_oxygens_on_Si": 0.3, "share_of_its_oxygens_on_Hf": 0.3}, "Zr": {"effective_coordination_number": 4.55, "oxygen_bond_angstrom": 2.048, "share_of_its_oxygens_on_Si": 0.42, "share_of_its_oxygens_on_Hf": 0.46}}, "Si_O_Si_bridges": 42, "oxygens_on_one_Si": 13, "O_O_bonds": 0}, "structure_from_the_learned_potentials": {"cell_angstrom": [10.5, 10.5, 29.0], "elements": "O O O O O O O O O O Si O O Si O Si O Si Si Si O O Si O Si Si O O O O O O O O O Si Si Si Si O O O O Si Si Si Si O O O O O O Si O Si Si Si O Si Si O O O Si O O O O O O O Hf O O Hf O O O Hf Hf O Hf O Hf Hf Hf Hf O Hf O O Hf O O O Hf Hf Hf O O O O O O O O O O O O Hf Hf O Hf Hf O O O Hf O O Hf O O O O O Hf O O O O O O Hf O O Hf O O O O Hf O O Zr O O O O Zr O Pr O Zr Pr O Zr O O O O Zr Zr O O", "tags": "00000010100110011001011100111000000101111111001101010010101110101011111111121122221111221121212211222221111222121122121111112121212212212211222211111111111111111111111", "positions_angstrom": [[5.554, 1.892, 6.124], [6.562, 4.452, 5.616], [10.26, 9.547, 7.561], [0.335, 1.472, 8.68], [4.855, 10.169, 7.488], [3.696, 0.195, 5.148], [8.508, 4.422, 11.926], [0.95, 10.071, 5.235], [1.469, 2.866, 16.416], [6.982, 8.707, 7.589], [5.445, 3.518, 6.418], [6.714, 7.271, 11.814], [4.484, 1.224, 11.442], [2.313, 3.588, 6.052], [0.058, 5.784, 7.827], [3.536, 7.209, 9.599], [1.228, 5.543, 12.436], [0.138, 5.9, 6.212], [1.889, 1.726, 8.284], [5.764, 6.103, 11.268], [4.656, 7.613, 8.394], [2.302, 6.166, 9.206], [10.209, 6.784, 16.524], [8.038, 3.768, 9.462], [2.177, 0.62, 5.608], [10.296, 10.442, 8.89], [3.203, 7.437, 14.816], [2.944, 8.662, 10.063], [2.283, 0.13, 11.833], [8.821, 9.131, 5.531], [3.919, 3.954, 5.96], [5.776, 3.847, 8.008], [0.394, 7.495, 5.863], [2.238, 0.575, 7.216], [6.264, 9.827, 5.348], [5.73, 0.199, 11.125], [7.304, 8.705, 5.976], [2.916, 1.596, 11.289], [0.664, 5.749, 9.348], [5.172, 5.957, 16.089], [8.807, 0.098, 9.474], [6.257, 5.748, 9.796], [4.244, 6.642, 10.969], [1.73, 4.118, 13.134], [7.601, 5.665, 6.058], [6.919, 4.729, 8.812], [8.5, 0.771, 10.934], [5.928, 9.8, 12.47], [7.612, 5.646, 7.681], [2.877, 4.461, 14.235], [9.173, 5.46, 5.612], [8.672, 10.16, 12.094], [2.057, 3.175, 7.599], [10.387, 9.056, 6.019], [0.614, 9.705, 10.047], [5.102, 0.3, 6.004], [7.213, 4.254, 12.964], [5.566, 8.991, 8.354], [0.077, 4.344, 10.03], [1.791, 9.29, 11.008], [9.171, 3.682, 10.631], [7.103, 7.134, 5.521], [5.854, 4.762, 12.16], [1.957, 2.213, 5.186], [0.401, 6.916, 12.057], [1.336, 4.87, 5.702], [5.65, 9.642, 9.856], [9.581, 7.377, 12.861], [2.349, 2.892, 12.12], [0.107, 6.842, 10.43], [2.688, 1.703, 9.687], [6.946, 1.215, 10.855], [4.988, 2.938, 18.36], [1.482, 8.203, 12.179], [8.428, 4.353, 19.907], [1.401, 7.207, 22.32], [6.712, 1.519, 18.102], [4.94, 4.416, 19.925], [8.4, 5.842, 23.796], [10.151, 4.542, 23.424], [4.903, 1.958, 22.323], [4.903, 5.839, 23.792], [10.166, 5.398, 19.776], [8.444, 1.665, 20.113], [1.426, 2.881, 18.497], [8.3, 8.168, 18.536], [6.649, 9.791, 23.422], [6.653, 4.546, 23.423], [9.41, 2.125, 11.054], [6.638, 0.268, 19.695], [6.649, 8.318, 22.03], [1.411, 4.361, 19.986], [1.4, 1.956, 22.324], [9.103, 5.61, 16.038], [1.399, 8.647, 23.845], [8.399, 0.589, 23.799], [4.905, 8.132, 18.54], [10.136, 0.244, 19.768], [10.149, 9.793, 23.423], [3.152, 3.068, 22.038], [10.151, 3.068, 22.036], [8.398, 8.648, 23.842], [4.904, 3.398, 23.849], [6.586, 9.289, 18.148], [1.4, 1.641, 20.16], [4.903, 9.602, 19.984], [4.887, 6.931, 20.136], [4.897, 0.589, 23.795], [10.151, 8.318, 22.033], [3.151, 8.319, 22.033], [3.042, 1.411, 18.074], [8.4, 7.206, 22.317], [3.169, 5.455, 19.707], [10.223, 6.712, 18.234], [4.9, 7.207, 22.318], [3.152, 4.542, 23.425], [1.45, 6.906, 20.147], [1.401, 5.838, 23.793], [4.358, 0.352, 14.989], [6.693, 5.453, 19.7], [8.798, 7.887, 16.525], [3.163, 4.011, 18.21], [1.492, 8.133, 18.492], [3.146, 6.736, 18.066], [8.402, 3.399, 23.849], [8.408, 6.894, 20.156], [10.148, 5.79, 21.837], [1.504, 0.216, 15.584], [8.401, 1.956, 22.324], [4.876, 1.659, 20.064], [1.4, 3.396, 23.852], [3.143, 0.54, 21.838], [10.227, 1.31, 18.044], [3.151, 5.791, 21.838], [10.146, 0.54, 21.839], [3.162, 0.204, 19.731], [4.9, 8.647, 23.846], [6.648, 0.541, 21.838], [8.384, 2.86, 18.351], [8.742, 0.047, 15.342], [1.398, 0.588, 23.797], [6.652, 5.79, 21.835], [6.653, 3.069, 22.035], [3.149, 9.794, 23.423], [10.198, 3.962, 18.153], [6.797, 8.134, 14.588], [10.278, 3.878, 15.751], [0.98, 5.679, 16.128], [4.771, 2.591, 16.387], [1.437, 9.614, 19.944], [8.62, 2.828, 16.308], [7.806, 8.486, 12.881], [6.696, 6.799, 18.133], [6.789, 1.416, 15.295], [0.4, 3.558, 13.886], [10.28, 10.086, 16.334], [3.896, 9.155, 13.657], [10.124, 9.271, 18.317], [3.036, 1.492, 16.004], [7.054, 2.784, 13.571], [3.21, 9.243, 18.162], [7.375, 5.338, 14.152], [8.341, 9.651, 19.982], [7.071, 6.485, 15.692], [3.194, 5.805, 15.748], [0.762, 8.124, 16.428], [6.698, 4.051, 18.147]]}, "structure_after_r2SCAN": {"cell_angstrom": [10.5, 10.5, 29.0], "elements": "O O O O O O O O O O Si O O Si O Si O Si Si Si O O Si O Si Si O O O O O O O O O Si Si Si Si O O O O Si Si Si Si O O O O O O Si O Si Si Si O Si Si O O O Si O O O O O O O Hf O O Hf O O O Hf Hf O Hf O Hf Hf Hf Hf O Hf O O Hf O O O Hf Hf Hf O O O O O O O O O O O O Hf Hf O Hf Hf O O O Hf O O Hf O O O O O Hf O O O O O O Hf O O Hf O O O O Hf O O Zr O O O O Zr O Pr O Zr Pr O Zr O O O O Zr Zr O O", "tags": "00000010100110011001011100111000000101111111001101010010101110101011111111121122221111221121212211222221111222121122121111112121212212212211222211111111111111111111111", "positions_angstrom": [[5.554, 1.892, 6.124], [6.562, 4.452, 5.616], [10.26, 9.547, 7.561], [0.335, 1.472, 8.68], [4.855, 10.169, 7.488], [3.696, 0.195, 5.148], [8.616, 4.538, 11.9], [0.95, 10.071, 5.235], [2.043, 2.885, 16.154], [6.982, 8.707, 7.589], [5.445, 3.518, 6.418], [6.817, 7.257, 11.74], [4.556, 1.154, 11.445], [2.313, 3.588, 6.052], [0.058, 5.784, 7.827], [3.571, 7.195, 9.598], [1.508, 5.614, 12.356], [0.138, 5.9, 6.212], [1.889, 1.726, 8.284], [5.8, 6.116, 11.274], [4.656, 7.613, 8.394], [2.368, 6.134, 9.167], [10.798, 6.852, 16.189], [8.067, 3.801, 9.465], [2.177, 0.62, 5.608], [10.296, 10.442, 8.89], [3.704, 7.362, 14.356], [2.965, 8.658, 10.024], [2.322, 0.183, 11.765], [8.821, 9.131, 5.531], [3.919, 3.954, 5.96], [5.776, 3.847, 8.008], [0.394, 7.495, 5.863], [2.238, 0.575, 7.216], [6.264, 9.827, 5.348], [5.818, 0.162, 11.108], [7.304, 8.705, 5.976], [3.032, 1.602, 11.198], [0.736, 5.748, 9.313], [5.612, 6.735, 16.254], [8.818, 0.116, 9.486], [6.221, 5.714, 9.794], [4.277, 6.65, 10.976], [2.088, 4.186, 12.985], [7.601, 5.665, 6.058], [6.919, 4.729, 8.812], [8.551, 0.85, 10.922], [6.012, 9.753, 12.429], [7.612, 5.646, 7.681], [3.306, 4.452, 14.051], [9.173, 5.46, 5.612], [8.78, 10.271, 12.105], [2.057, 3.175, 7.599], [10.387, 9.056, 6.019], [0.625, 9.705, 10.039], [5.102, 0.3, 6.004], [7.346, 4.316, 12.953], [5.566, 8.991, 8.354], [0.143, 4.364, 10.012], [1.838, 9.319, 10.966], [9.224, 3.749, 10.61], [7.103, 7.134, 5.521], [5.946, 4.801, 12.208], [1.957, 2.213, 5.186], [0.573, 6.923, 12.004], [1.336, 4.87, 5.702], [5.713, 9.63, 9.841], [9.728, 7.318, 12.793], [2.614, 2.973, 11.945], [0.231, 6.866, 10.393], [2.787, 1.662, 9.613], [6.986, 1.235, 10.853], [5.602, 2.921, 18.139], [1.554, 8.274, 12.172], [9.055, 4.343, 19.652], [2.064, 7.168, 22.008], [7.316, 1.476, 17.813], [5.564, 4.376, 19.666], [9.064, 5.802, 23.484], [10.814, 4.503, 23.112], [5.566, 1.919, 22.011], [5.566, 5.8, 23.48], [10.792, 5.402, 19.469], [9.142, 1.648, 19.8], [2.054, 2.863, 18.219], [9.0, 8.167, 18.272], [7.312, 9.752, 23.11], [7.317, 4.506, 23.111], [9.454, 2.195, 11.035], [7.232, 0.169, 19.38], [7.313, 8.279, 21.718], [2.029, 4.345, 19.696], [2.063, 1.917, 22.012], [9.685, 5.67, 15.698], [2.063, 8.608, 23.533], [9.062, 0.55, 23.487], [5.533, 7.989, 17.997], [10.809, 0.24, 19.464], [10.812, 9.754, 23.111], [3.815, 3.029, 21.726], [10.814, 3.029, 21.724], [9.061, 8.609, 23.53], [5.568, 3.359, 23.537], [7.236, 9.189, 17.832], [2.057, 1.616, 19.863], [5.54, 9.56, 19.619], [5.53, 6.884, 19.7], [5.561, 0.55, 23.483], [10.814, 8.279, 21.721], [3.814, 8.28, 21.721], [3.738, 1.416, 17.75], [9.064, 7.167, 22.005], [3.777, 5.43, 19.406], [10.839, 6.728, 17.908], [5.563, 7.168, 22.006], [3.815, 4.503, 23.113], [2.058, 6.89, 19.865], [2.065, 5.798, 23.481], [5.064, 0.439, 14.948], [7.324, 5.432, 19.425], [9.398, 7.914, 16.245], [3.799, 3.981, 17.945], [2.103, 8.116, 18.2], [3.549, 6.634, 17.744], [9.065, 3.36, 23.537], [9.105, 6.885, 19.889], [10.811, 5.75, 21.525], [2.322, 0.285, 15.069], [9.064, 1.917, 22.012], [5.527, 1.611, 19.794], [2.064, 3.357, 23.54], [3.807, 0.501, 21.526], [10.985, 1.295, 17.727], [3.814, 5.752, 21.526], [10.81, 0.501, 21.527], [3.848, 0.143, 19.395], [5.564, 8.608, 23.534], [7.311, 0.502, 21.526], [8.966, 2.864, 18.118], [9.484, 0.155, 15.226], [2.061, 0.549, 23.485], [7.316, 5.752, 21.523], [7.317, 3.03, 21.723], [3.813, 9.755, 23.111], [10.796, 3.953, 17.889], [7.355, 8.302, 14.51], [10.795, 3.904, 15.58], [1.572, 5.744, 15.821], [5.443, 2.795, 16.114], [2.105, 9.591, 19.643], [9.162, 2.843, 16.092], [7.996, 8.485, 12.703], [7.548, 6.696, 17.848], [7.366, 1.346, 15.121], [0.78, 3.571, 13.711], [11.094, 10.256, 16.045], [3.909, 9.492, 13.648], [10.784, 9.297, 18.003], [3.771, 1.74, 15.696], [7.296, 2.815, 13.474], [3.842, 9.168, 17.813], [7.478, 5.368, 14.186], [8.992, 9.648, 19.683], [7.649, 6.678, 15.603], [3.674, 5.921, 15.498], [1.374, 8.191, 16.09], [7.305, 4.03, 17.902]]}, "notes_on_the_results": {"known_limit": "Where our DFT code holds a lanthanide's 4f shell in the core, it uses pslibrary's PAW files with an added f projector. That projector was set by agreement with VASP, so a repeat in VASP isn't wholly independent. "}, "run_times": ["melt and quench of 2 cells with the learned potential PET-MAD, 64 runs (167 atoms): 2,138 to 7,939 s each on 4 vCPUs (AMD EPYC, Intel Xeon).", "r²SCAN relaxation in our DFT code, 128 runs (167 atoms): 136 to 1,283 s each on 16 vCPUs (AMD EPYC, Intel Xeon).", "HSE06 single point in our DFT code, 4 runs (167 atoms): 531 to 1,352 s each on 16 vCPUs (AMD EPYC, Intel Xeon)."]}